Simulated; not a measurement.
{"formula": "AgBiS2", "space_group": "R-3m", "property": "spin–orbit splittings at the band edges", "method": {"name": "r²SCAN with spin–orbit coupling", "program": "dft", "known_error": "In our tests on 11 semiconductors with no atom heavier than tellurium, r²SCAN's split-off energies were typically 5% under the measured ones (in Carrier and Wei, arXiv:cond-mat/0403409), while its gaps are usually too narrow, and its spin splittings have had only one test against measurement (Sakano et al., arXiv:1205.3005)."}, "notes": ["The bands, and so the gap, were made self-consistent with spin–orbit coupling, with no atom moved.", "The crystal has an inversion, which with time reversal keeps every level twofold, so no band's spins are split.", "Coordinates of k are in the reciprocal axes of the conventional cell.", "The remaining notes are on the crystal's structure and ground state.", "A measured crystal that otherwise matches it is reported with a distortion to a lower symmetry, which the calculated one lacks.", "A real form can lie above another if it is made at high pressure or temperature. DFT can also misrank two forms, as r²SCAN puts rutile above anatase, and hcp Co above bcc.", "r²SCAN puts Cu's and Ag's filled d levels too high, so such a compound's gap is typically 0.6 to 1.1 eV too narrow, and can close.", "With spin–orbit coupling a gap in r²SCAN is usually too narrow, so it needn't be nearer the real one than the gap without."], "values": {"r²SCAN_gap_without_the_coupling_eV": 0.79, "r²SCAN_gap_with_the_coupling_eV": 0.37, "valence_top_at": "near k = (0.22, 0.22, 0)", "conduction_bottom_at": "Γ", "valence_spin_splitting_meV": 0, "valence_spin_splitting_coefficient_α_eV_Å": 0, "conduction_spin_splitting_meV": 0, "conduction_spin_splitting_coefficient_α_eV_Å": 0}, "measured": ["Measured on AgBiS2 (phase not stated): band gap 0.9 eV (reflectivity).", "Measured on AgBiS2 (phase not stated): optical gap 0.9 eV (reflectivity)."], "structure": {"cell": {"a": 4.027, "c": 19.014}, "sites": [["Ag", "3a", 0, 0, 0], ["Bi", "3b", 0, 0, 0.5], ["S", "6c", 0, 0, 0.2524]], "relaxed_in": "r²SCAN", "starting_structure": "a measured one from the Crystallography Open Database"}, "ground_state": {"method": "r²SCAN", "program": "dft", "energy_above_hull_meV_per_atom": 10, "magnetic_order": "none"}, "notes_on_the_results": {"notes": ["Without the coupling, neither edge is a threefold level that lies clear of the other bands, so no split-off energy is given.", "The remaining notes are on the crystal's structure and ground state.", "The crystal's relaxation began in space group P-3m1 with 12 atoms in the primitive cell, and ended within 0.03 Å of the higher symmetry of space group R-3m.", "The crystal lies 10 meV per atom above another structure of this formula, one from our own calculations in space group P3_121."]}, "run_times": {"this_property": ["r²SCAN+SOC single point with band energies (4 atoms, 196 k-points, with a search for the band edges over many further k-points): 5 s on 16 vCPUs (AMD EPYC)."]}}